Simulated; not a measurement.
{"formula": "RbTmS2", "space_group": "R-3m", "property": "infrared spectrum", "method": {"name": "r²SCAN+rVV10, from the harmonic vibrations at Γ and the Born charges, with the response to a field in r²SCAN", "program": "our DFT code", "known_error": "In our tests of r²SCAN on 200 measured infrared and Raman lines of 41 crystals, half of the frequencies were within 1.6% and nine in ten within 7%, soft ones worst, but no intensity was compared with a measurement; none of those tests used our PAW files with 4f in the core."}, "notes": ["By symmetry, the optical modes are A1g + Eg, seen in Raman spectra alone; and 2A2u + 2Eu, seen in infrared spectra alone.", "Only a few kinds of bond are examined in naming a mode's motion, so it may also stretch others.", "The lines are at their harmonic, transverse frequencies. Stability away from Γ wasn't calculated. Intensities are areas, averaged over directions and for a mole of the formula as it's written. A relative one has the largest as 100, and is null where symmetry forbids the line. Brackets give the direction of the field that is absorbed. Only the main shares of the kinetic energy are given.", "The remaining notes are on the crystal's structure and ground state.", "Tm is calculated as trivalent, with its 4f electrons held in the core, so their moment and levels are left out. Its PAW file is pslibrary's, regenerated with an added f projector that was set by agreement with VASP.", "Tm's empty 4f level may really lie below the conduction band, and narrow the gap.", "The gap in r²SCAN+rVV10 is usually too narrow, unless a real 4f level lies inside it."], "values": {"infrared_active_lines": 4, "strongest_line_cm-1": 182, "its_intensity_km_per_mol": 1046, "total_intensity_km_per_mol": 1318, "highest_polar_longitudinal_frequency_cm-1": 301, "lines": [{"frequency_cm-1": 75, "symmetry": "Eu (⊥ c)", "relative_intensity": 0, "raman_active": false, "kinetic_energy": "Rb 71%, Tm 28%"}, {"frequency_cm-1": 128, "symmetry": "A2u (∥ c)", "relative_intensity": 5, "raman_active": false, "kinetic_energy": "Rb 73%, Tm 20%"}, {"frequency_cm-1": 182, "symmetry": "Eu (⊥ c)", "relative_intensity": 100, "raman_active": false, "kinetic_energy": "S 79%, Tm 19%", "motion": "stretches Tm–S"}, {"frequency_cm-1": 221, "symmetry": "Eg", "relative_intensity": null, "raman_active": true, "kinetic_energy": "S 100%", "motion": "stretches Tm–S"}, {"frequency_cm-1": 247, "symmetry": "A2u (∥ c)", "relative_intensity": 21, "raman_active": false, "kinetic_energy": "S 73%, Tm 27%", "motion": "stretches Tm–S"}, {"frequency_cm-1": 287, "symmetry": "A1g", "relative_intensity": null, "raman_active": true, "kinetic_energy": "S 100%"}]}, "structure": {"cell": {"a": 3.978, "c": 22.794}, "sites": [["Rb", "3a", 0, 0, 0], ["Tm", "3b", 0, 0, 0.5], ["S", "6c", 0, 0, 0.2304]], "relaxed_in": "r²SCAN+rVV10", "starting_structure": "a measured one from the Crystallography Open Database"}, "ground_state": {"method": "r²SCAN+rVV10", "program": "our DFT code", "energy_above_hull_meV_per_atom": 0, "magnetic_order_without_4f_moments": "none"}, "notes_on_the_results": {"notes": ["The Born charges, as means over directions and each element's atoms, are 1.30 for Rb, 3.42 for Tm and −2.36 for S. A line's dipole needn't follow from the mean Born charges, since their principal values run from 1.03 to 1.84 for Rb and from 1.91 to 4.17 for Tm."]}, "run_times": {"this_property": ["Our DFT code, r²SCAN+rVV10 finite-difference Γ-point phonons with their ground state (4 atoms, 100 k-points): 3.4 min on 4 vCPUs (AMD EPYC).", "Our DFT code, r²SCAN DFPT permittivity and Born charges with their ground state (4 atoms, 100 k-points, 240-point k-mesh for the field's response in a reduced basis, 1,920-point k-mesh for the sum of the electric susceptibility): 2.4 min on 4 vCPUs (AMD EPYC).", "Together these used 23 vCPU-minutes."]}}